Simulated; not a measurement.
{"formula": "WO3", "space_group": "P2_1/c", "property": "doping limits", "method": {"name": "r²SCAN supercells of the charged native defects, at one k-point, corrected for their size, and set against HSE06's band edges", "program": "VASP 6.6.1, with our DFT code for the band edges and the permittivity, and pydefect 0.10.1 for the correction", "known_error": "Where two crystals' limits differed by 0.75 eV or more, the one with the lower value had reached the higher measured carrier density in 26 of 26 p-type pairs, mostly against three oxides, and 36 of 47 n-type ones, and in wide gaps the limits can be too hopeful by 0.7 eV or more."}, "notes": ["A limit is the Fermi level at which the first of these native defects costs nothing, and says nothing of whether a dopant dissolves or is shallow.", "The remaining notes are on the crystal's structure and ground state.", "The gap in r²SCAN is typically 20 to 30% too narrow, by our tests."], "structure": {"cell": {"a": 7.341, "b": 7.554, "c": 10.603, "beta": 133.12}, "sites": [["W", "4e", 0.0331, 0.0301, 0.2807], ["W", "4e", 0.4688, 0.5255, 0.7168], ["O", "4e", 0.0229, 0.2406, 0.7353], ["O", "4e", 0.2134, 0.0106, 0.9951], ["O", "4e", 0.2238, 0.0355, 0.5055], ["O", "4e", 0.2787, 0.5339, 0.2787], ["O", "4e", 0.2801, 0.5336, 0.7807], ["O", "4e", 0.5026, 0.7405, 0.2206]], "relaxed_in": "r²SCAN", "starting_structure": "a measured one from the Crystallography Open Database"}, "values": {"host_band_gap_eV": 2.9, "p_type_limit_above_valence_band_eV": null, "n_type_limit_below_conduction_band_eV": null, "growth_for_these_limits": "the best for each doping"}, "ground_state": {"method": "r²SCAN", "program": "our DFT code", "energy_above_hull_meV_per_atom": 0, "magnetic_order": "none"}, "notes_on_the_results": {"notes": ["The limits are from vacancies of W and O; interstitial W and O; the antisites O on W and W on O. Of the sites of O, only three were calculated. Net charges are in brackets, with any spin. With its electrons paired, each is taken at its usual charges, or, if it has none, at growing charges of both signs, up to one that is too great for it, and beyond 4 only as far as its ions' full charges lead. Unpaired electrons are tried where one of those states has a level for them. A listed state needn't be the defect's stable one anywhere in the gap, and at a high charge may include carriers that the host traps beside it. The supercell has 64 atoms, and its images lie 10.5 Å apart. There, at one mean-value k-point, away from Γ, VASP relaxed 79 defect structures with PBEsol, and then, with r²SCAN, each defect's best at each charge that it held. A relaxation stops, often at its first step in the second functional, once it is predicted to gain under 4 meV more in the first or 8 meV in the second, and that gain is counted. One that runs out of steps may have up to 50 meV left. The size correction (after Kumagai and Oba) uses a static permittivity of 11 to over 200 by axis.", "Aligned by the mean electrostatic potential, HSE06's valence-band top lies 0.67 eV below r²SCAN's, and its conduction-band bottom 0.30 eV above r²SCAN's, whose gap is 1.93 eV with the supercell's settings. These values leave out spin–orbit coupling, which narrows the ground state's gap by 0.08 eV. HSE06 can make a gap this wide too narrow, and both limits too hopeful. In our tests the limits were up to 0.7 eV too hopeful in main-group oxides and nitrides, and the gaps fell shortest in salts, while those of titanates and a tantalate were about right. The chemical potentials are bounded by the crystal's competing phases, calculated in our DFT code with r²SCAN at 0 K, and by O₂ at 1000 K and 1 bar, with free energies from CODATA and the NIST-JANAF tables. Any lower form of its own formula is ignored.", "p-type limit: not settled, since the whole cell rearranged around W on O (8+), which might pin first. The structures that did settle put it at 1.84 eV or more, counted from the valence-band top into the gap. With the Fermi level at that value, interstitial W (6+) costs nothing. This is with chemical potentials, counted from the elements at 0 K, of −5.95 eV for W and −1.10 eV for O, in equilibrium with O₂ gas at 1000 K and 1 bar.", "In that growth, with the Fermi level at the valence-band top, the formation energies, in the order in which the donors would pin it, are −11.06 eV for interstitial W (6+), −11.01 eV for interstitial W (7+, spin 1/2), −3.10 eV for the O vacancy (2+), −6.88 eV for W on O (6+), 9.75 eV for O on W (2+) and 8.57 eV for O on W (+, spin 1/2). Where a defect costs more at a greater charge, by these energies it never takes that charge with the Fermi level in the gap. For W on O (4+) there is only a rough estimate from PBEsol, by which it would pin the Fermi level later. Interstitial W (6+) has 6 O at 1.76 to 2.10 Å, and one O atom has moved 1.1 Å towards it.", "n-type limit: not settled, since the atoms didn't settle around one form of O on W (6−), which might pin first. The structures that did settle put it at −1.01 eV or more, counted from the conduction-band bottom into the gap. Only with the Fermi level at that value would the W vacancy (6−) cost nothing. This is with chemical potentials, counted from the elements at 0 K, of −2.37 eV for W and −2.29 eV for O, in equilibrium with solid W₉O₂₆ (structure by analogy). The limit depends on how stable solid W₉O₂₆ really is, for which only a predicted structure was used.", "In that growth, with the Fermi level at the conduction-band bottom, the formation energies, in the order in which the acceptors would pin it, are 6.03 eV for the W vacancy (6−), 10.62 eV for O on W (8−), 7.52 eV for the W vacancy (5−, spin 1/2), 9.20 eV for O on W (6−), 3.37 eV for interstitial O (2−), 9.56 eV for O on W (5−, spin 1/2), 10.30 eV for O on W (4−), 10.62 eV for O on W (3−, spin 1/2), 4.10 eV for interstitial O (−, spin 1/2), 11.74 eV for O on W (2−) and 13.42 eV for O on W (−, spin 1/2). Where a defect costs more at a greater charge, by these energies it never takes that charge with the Fermi level in the gap. Around the W vacancy (6−), its 5 nearest O (at first 1.76 to 2.08 Å away) move by 0.1 to 0.4 Å outwards.", "O on W (4+) and O on W (3+) are left out, since each doesn't hold that charge here, and takes electrons from the valence band or from distant atoms. W on O (2+), W on O (7+), the W vacancy (7−), O on W (7−), W on O (2−) and W on O (−) are left out, since each doesn't hold that charge here, and gives electrons to the conduction band or to distant atoms. Whether a defect holds a charge was tested only in PBEsol or r²SCAN, so a state that is left out might be held with the Fermi level between r²SCAN's band edge and HSE06's. A hole or an electron in a wide orbital that is made of a band's own states is taken to move with that band's edge from r²SCAN to HSE06. The formation energies above include that change, which is 0.67 eV for interstitial W (7+, spin 1/2), 1.35 eV for O on W (2+) and 1.21 eV for O on W (8−)."]}, "run_times": {"this_property": ["Our DFT code, HSE06 single point with band energies (32 atoms, 3×3×3 k-mesh, bands at 6 k-points): 4.5 min on 16 vCPUs (AMD EPYC).", "Our DFT code, r²SCAN single point with band energies (32 atoms, 54 k-points, bands at 4 k-points): 7 s on 16 vCPUs (AMD EPYC).", "Our DFT code, r²SCAN DFPT Γ-point phonons, permittivity and Born charges with their ground state (32 atoms, 36 k-points, 36-point k-mesh for the density and further k-points of its own for the field's response): 10 s on one H100 GPU.", "Our DFT code, r²SCAN DFPT Γ-point phonons with their ground state (32 atoms, 128 k-points): 2.9 min on 16 vCPUs (AMD EPYC).", "pydefect, finite-size charge corrections, 97 runs: 2 to 5 s each on 4 vCPUs, summing to 4.5 min.", "Its runs, timed or not, include those on the perfect crystal, and any on an element, but not those behind its hull of competing phases."]}}